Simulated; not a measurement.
{"material": "amorphous Nb₅₇Ti₄₃ oxide", "nominal_atomic_percent": {"Nb": 17.35, "O": 69.56, "Ti": 13.09}, "how_its_cells_were_made": "The learned potential PET-MAD-S 1.6 cooled 6 melts of about 101 atoms (starting temperature 3100 to 3700 K) at 68 to 81 K/ps, with its pressure corrected to DFT's, to 45% of their starting temperature, and then to 300 K in a few ps. VASP, in r²SCAN+rVV10 without spin, then relaxed each glass's atoms and volume at 0 K. Springs kept the hot anions from pairing. So fast a quench leaves more disorder than a real glass has, and the composition may really crystallise or unmix.", "cell": "Number 6 of 6. One cell's values scatter about the glass's.", "atoms_in_the_cell": {"Nb": 18, "O": 71, "Ti": 13}, "structure": {"method": "A learned potential's quench, last relaxed in r²SCAN+rVV10 by our DFT code.", "cubic_cell_side_angstrom": 11.257, "positions_angstrom": {"Nb": [[9.76, 1.89, 1.04], [4.3, 1.03, 0.16], [7.26, 5.11, 6.4], [3.71, 5.24, 6.12], [7.33, 7.11, 2.23], [4.69, 8.71, 2.34], [10.33, 1.13, 5.77], [2.42, 9.85, 5.12], [6.52, 2.06, 2.77], [7.95, 5.81, 9.89], [0.13, 2.31, 9.56], [5.59, 10.89, 5.17], [1.52, 4.97, 3.87], [5.98, 8.9, 10.06], [0.56, 10.12, 8.0], [11.14, 7.64, 10.01], [2.16, 9.97, 0.18], [1.96, 6.12, 0.69]], "O": [[8.15, 8.77, 2.27], [1.82, 3.22, 9.35], [5.73, 0.45, 6.85], [4.27, 9.38, 5.56], [9.74, 3.7, 2.05], [10.7, 10.62, 6.65], [1.84, 5.4, 5.69], [8.21, 6.64, 0.5], [11.09, 6.1, 0.68], [6.69, 9.46, 5.66], [3.44, 5.1, 10.91], [4.03, 9.75, 0.68], [6.69, 0.94, 4.22], [4.61, 7.59, 10.17], [9.09, 1.35, 7.12], [10.98, 4.86, 4.04], [5.24, 11.25, 9.96], [11.0, 8.43, 8.24], [7.27, 7.69, 9.6], [4.57, 2.7, 10.8], [6.17, 5.32, 10.28], [11.24, 1.54, 2.38], [9.77, 0.12, 4.28], [8.05, 4.81, 8.23], [3.88, 4.83, 7.98], [7.24, 3.74, 3.5], [7.11, 2.02, 9.07], [0.42, 0.59, 8.89], [1.48, 8.11, 0.87], [9.71, 1.54, 10.5], [9.79, 6.54, 9.49], [7.93, 1.99, 1.5], [3.61, 6.89, 1.41], [10.79, 9.1, 2.9], [9.63, 11.19, 1.48], [2.97, 9.09, 3.13], [0.83, 1.8, 6.1], [5.62, 4.94, 5.35], [10.1, 8.79, 11.14], [1.81, 2.97, 3.72], [3.63, 5.23, 3.93], [1.8, 4.45, 1.73], [3.65, 0.43, 4.91], [4.22, 2.25, 8.38], [5.93, 5.48, 1.76], [1.39, 6.58, 2.8], [8.72, 5.93, 2.8], [5.56, 9.18, 8.21], [2.62, 0.32, 10.61], [1.2, 10.52, 1.62], [1.25, 9.4, 9.87], [2.88, 1.62, 1.48], [3.44, 3.14, 5.85], [10.24, 3.24, 8.52], [1.2, 11.1, 4.26], [4.89, 3.07, 2.89], [4.17, 6.99, 6.36], [7.39, 9.95, 11.04], [2.14, 10.09, 7.02], [8.87, 4.42, 10.88], [9.62, 2.69, 4.79], [7.27, 3.19, 6.6], [1.46, 6.53, 10.12], [1.35, 8.43, 4.8], [8.65, 5.36, 5.31], [5.97, 7.97, 0.9], [5.44, 10.08, 3.2], [5.83, 7.43, 3.41], [6.74, 6.87, 6.95], [5.55, 0.89, 1.54], [0.32, 2.74, 0.25]], "Ti": [[5.6, 1.15, 8.53], [2.47, 1.91, 5.16], [5.33, 4.74, 3.36], [11.0, 10.95, 3.01], [4.91, 6.19, 0.11], [9.54, 5.34, 1.09], [8.81, 9.66, 0.8], [9.2, 4.16, 3.89], [1.17, 8.4, 2.79], [1.49, 2.58, 1.81], [8.34, 2.78, 8.02], [5.59, 8.27, 6.64], [3.55, 3.69, 9.37]]}}, "density": {"method": "The volume that VASP's r²SCAN+rVV10 gave after the learned potential's quench.", "known_error": "It was 4% from the measured density (root mean square) in 45 oxide glasses and dense films.", "g_per_cm3": 3.99}, "thermal_conductivity": {"method": "Calculated by the harmonic theory of Allen and Feldman, in r²SCAN+rVV10 without spin, by our plane-wave PAW DFT code. That relaxed the cell's atoms again at its volume, to 0.003 eV/Å, and found its force constants by perturbation theory, at 500 eV and Γ. They were interpolated to 4×4×4 wavevectors, with the long-ranged forces of the Born charges. A mode's diffusivity sums its couplings to the others by the heat flux, and we gave that sum's delta function a Gaussian's standard deviation of 1.1 meV, which is four spacings of the lower half of the modes. The modes have Bose–Einstein statistics, and the structure is frozen at every temperature. Anharmonicity, the long free paths of sound waves, any electrons' heat and a film's interfaces are left out.", "known_error": "It usually reads low, and it failed its check on films. For about 55 bulk oxide glasses at room temperature, it gave a median 0.8 of the measured value, and 0.65 to 1.1 for eight in ten. About a quarter of those were measured as diffusivities, which we multiplied by our own heat capacities. For 19 oxide and nitride films the median was 0.8 too, but that range was 0.5 to 1.6, and it predicted the changes between one laboratory's films no better than assuming none. In–Zn and In–Ga–Zn oxides read 0.45 to 0.75, and no oxide of Hf or Zr could be checked. Other temperatures are nearly unchecked, and the cold values can be much lower still, as Si₃N₄'s was at 100 K.", "at_300_k_w_per_m_k": 0.806, "along_x_y_and_z_at_300_k_w_per_m_k": [0.847, 0.812, 0.758], "by_temperature_w_per_m_k": {"100 K": 0.408, "150 K": 0.561, "200 K": 0.669, "250 K": 0.748, "300 K": 0.806, "400 K": 0.882, "500 K": 0.927, "600 K": 0.955}}, "dielectric_response": {"method": "Perturbation theory in r²SCAN+rVV10 by our DFT code, on a shifted 2×2×2 mesh, with the ions' part from the harmonic modes at Γ. One soft mode can dominate that part in a cell.", "known_error": "These weren't themselves checked against measurements. In 356 oxide cells both constants were a median 2% above those of a method in VASP, whose static constant erred by about 25% against measured oxides. That one was 1.6 to 1.8 times too high for five of nine films with much La or Zr, and only 0.4 to 0.6 of the four highest measured constants, those of Nb₂O₅, SrTa₂O₆, LaLuO₃ and a bismuth borate.", "electronic_dielectric_constant": 4.62, "static_dielectric_constant": 23.5, "mean_born_charges_e": {"Nb": 6.29, "O": -2.53, "Ti": 5.13}}, "run_times": ["r²SCAN+rVV10 relaxation, perturbation theory with a field and Allen–Feldman sums in our DFT code (102 atoms): 790 s on 16 vCPUs (AMD EPYC)."]}